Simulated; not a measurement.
{"formula": "Rb2Ce2ZrSe6", "space_group": "C2/m", "property": "electric field gradients and quadrupole couplings", "method": {"name": "r²SCAN+rVV10", "program": "dft", "known_error": "In our tests on 74 crystals, none a known magnet or with a U, 83 quadrupole couplings lay typically 10% from the measured ones, but small ones can be far off, and in four salts with nearly degenerate d orbitals Fe's Mössbauer splittings were mostly 1.6 to 3 times too large."}, "notes": ["The gradients are for atoms at rest. Vzz is the tensor's principal value of largest size. A coupling is the size of eQVzz/h, for the isotope's tabulated quadrupole moment Q (Stone, IAEA, INDC(NDS)-0833, 2021). A site's number counts its element's sites in the structure's order.", "Spin–orbit coupling is left out, which can move the gradients at and beside Ce. In our tests it moved some heavy elements' by next to nothing, and Bi's in Bi₂Se₃ by over half.", "The gradients are those of the magnetic state, whose order, uneven filling of the orbitals or slight distortion can give a site a gradient or an asymmetry that the structure's symmetry forbids. Where it makes a site's atoms differ, the largest is given. An NQR line leaves out the hyperfine field of that order, which would split it.", "The remaining notes are on the crystal's structure and ground state.", "r²SCAN leaves the 4f electron of trivalent Ce at the Fermi level, which can make an insulator a metal. A partly filled 4f shell has several states in r²SCAN, and a calculation can end in one that is up to 0.1 eV per atom above the lowest.", "Beside the open 4f shell of trivalent Ce, Eu or Yb, the gap in r²SCAN+rVV10 usually opens at the 4f levels, and was 4 to 8 times too narrow in our tests on five oxides.", "r²SCAN+rVV10 can choose the wrong magnetic order, or give one to a crystal that really has none."], "caution": "The crystal's structure or ground state is in some doubt; see the notes after the results.", "structure": {"cell": {"a": 7.323, "b": 12.522, "c": 8.382, "beta": 107.46}, "sites": [["Rb", "4g", 0, 0.1726, 0], ["Ce", "4h", 0, 0.3337, 0.5], ["Zr", "2c", 0, 0, 0.5], ["Se", "4i", 0.2384, 0, 0.3054], ["Se", "8j", 0.2223, 0.154, 0.6955]], "relaxed_in": "r²SCAN+rVV10", "starting_structure": "a calculated one from the Alexandria database"}, "values": {"sites": {"Rb": {"Vzz_1e21_V_per_m2": -4.16, "asymmetry": 0.21, "Vzz_axis": "at 47° to its shortest bond (to Se)", "isotope": "87Rb", "quadrupole_coupling_size_MHz": 13.4, "highest_NQR_line_MHz": 6.77}, "Ce": {"Vzz_1e21_V_per_m2": null}, "Zr": {"Vzz_1e21_V_per_m2": -0.78, "asymmetry": 0.79, "isotope": "91Zr", "quadrupole_coupling_size_MHz": 3.3, "highest_NQR_line_MHz": 0.904}, "Se1": {"Vzz_1e21_V_per_m2": 3.98, "asymmetry": 0.26}, "Se2": {"Vzz_1e21_V_per_m2": 4.6, "asymmetry": 0.23}}}, "ground_state": {"method": "r²SCAN+rVV10", "program": "dft", "energy_above_hull_meV_per_atom": 24, "magnetic_order": "antiferromagnetic", "kind_of_order_is_decided_in_this_method": false}, "notes_on_the_results": {"notes": ["In 10²¹ V/m², Vzz comes out as +3.85 (asymmetry 0.05) at Ce. That isn't given as a value, since the f shell may be partly filled, and this calculation can't be relied on for which of its orbitals are filled.", "The remaining notes are on the crystal's structure and ground state.", "The magnetic order is undecided, since the lowest states are too close to rank with confidence.", "The gap depends on the order: in r²SCAN+rVV10 and on the same k-points, another state, with a net moment of 2.0 μB per formula unit, has a gap that is 0.09 eV narrower."]}, "run_times": {"this_property": ["r²SCAN+rVV10 single point with electric field gradients (11 atoms, 100 k-points, spin-polarised): 2.1 min on 16 vCPUs (Intel Xeon)."]}}